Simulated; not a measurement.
{"formula": "MnTiTaO6", "space_group": "P4_2nm", "property": "magnetic ground state among collinear orders", "method": {"name": "r²SCAN+U (U = 1.7 eV on Mn and 1.4 eV on Ti)", "program": "dft", "known_error": "On oxides and halides with a U in our tests, it told rightly whether a magnet has a net moment or is an antiferromagnet in 158 of 184, missed measured ordered moments by 0.3 μB on average, and gave an order to 10 of 11 that really have none. Its competing phases and elements may have used one too. Put on one zero, their energies agreed within 0.13 meV per atom in nine of ten, but about one magnetic run in fifty ended in another state."}, "notes": ["The moments are spins alone, and a site's is that within a sphere whose radius is about 0.4 of its atom's shortest bond.", "The values with spin–orbit coupling rest on a further run, with no atom moved and the spins started along c. All the others leave it out.", "In our tests on oxides, the gap in r²SCAN with a U missed measured ones by 0.5 eV on average, and was about as often too wide as too narrow."], "caution": "Some of these results are doubtful; see the notes after them.", "values": {"magnetic_order": "antiferromagnetic", "kind_of_order_is_decided_in_this_method": true, "net_moment_μB_per_formula_unit": 0.0, "site_moments_μB": {"Mn": [3.38, -3.38]}, "with_spin_orbit": {"sizes_of_spin_moments_μB": {"Mn": 3.37}}, "without_it_on_the_same_k_points": {"sizes_of_spin_moments_μB": {"Mn": 3.38}}, "list_of_orders": [{"order": "the ground state's order (spins opposed in half of the Mn–Mn pairs at 4.70 Å and half at 5.56 Å)", "energy_meV_per_magnetic_atom": -11.4}, {"order": "spins opposed in all of the Mn–Mn pairs at 4.70 Å and half at 5.56 Å", "energy_meV_per_magnetic_atom": -0.1}, {"order": "parallel spins", "energy_meV_per_magnetic_atom": 0}, {"order": "spins opposed in none of the Mn–Mn pairs at 4.70 Å and half at 5.56 Å", "energy_meV_per_magnetic_atom": 1.1}]}, "structure": {"cell": {"a": 4.7, "c": 8.914}, "sites": [["Mn", "2a", 0, 0, 0], ["Ti", "2a", 0, 0, 0.3334], ["Ta", "2a", 0, 0, 0.6651], ["O", "4c", 0.1872, 0.1872, 0.4961], ["O", "4c", 0.1947, 0.1947, 0.1652], ["O", "4c", 0.1962, 0.1962, 0.8322]], "relaxed_in": "r²SCAN+U (U = 1.7 eV on Mn and 1.4 eV on Ti)", "starting_structure": "a calculated one from the Alexandria database"}, "ground_state": {"method": "r²SCAN+U", "program": "dft", "energy_above_hull_meV_per_atom": 15}, "notes_on_the_results": {"notes": ["By their coarse meshes of k-points, the list's energies can be several meV off.", "Spins are opposed in half of the Mn–Mn pairs at 4.70 Å and in half at 5.56 Å. The spins form (100) layers 2.3 Å apart, two up and two down.", "This is the lowest state found from seven collinear starts. The list's distances and energies, per Mn, are from rougher runs with fewer k-points, on the structure relaxed from parallel spins. With the full k-points, and relaxed only where that promised a gain, this state lies 11.4 meV per Mn below parallel spins. Relaxing this order promised next to no gain, so its structure is the one to which the parallel start relaxed. The list leaves out further states, from +2.7 up.", "The electrons with a U may settle in several states, and this is the lowest that a search found in this cell."]}}